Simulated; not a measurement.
{"formula": "VCoNi", "space_group": "Cmcm", "property": "Bader charges", "method": {"name": "r²SCAN, with Bader's analysis of the density", "program": "our DFT code", "known_error": "In our tests on over 100 crystals, our DFT code's and VASP's mean charges of an element differed by 0.01 e in the median, and by about 0.3 e at most, in perchlorates, where our DFT code's match a calculation with all the electrons."}, "notes": ["A Bader charge is not an oxidation state: in a salt it's usually smaller, and in an alloy it also counts how the atoms share the space.", "Our own script averages the atoms' charges, and gives any maximum of the density on a bond between two like atoms of a non-metal or metalloid to those atoms.", "Electrons between the atoms, as in an electride, count as an atom's unless the density has a maximum there.", "The remaining notes are on the crystal's structure and ground state.", "r²SCAN puts the magnetic metals Cr, Fe and Co too low in energy beside many of their compounds, so one that has been made can seem unstable, most of all where that element is among its competing phases.", "r²SCAN can give a metal moments that are too large, or that the real one lacks, and can choose the wrong order."], "caution": "The crystal's structure or ground state is in some doubt; see the notes after the results.", "values": {"mean_charges_e": {"V": 1.05, "Co": -0.59, "Ni": -0.46}, "mean_basin_volumes_Å3": {"V": 9.4, "Co": 12.7, "Ni": 11.9}}, "structure": {"cell": {"a": 3.065, "b": 11.542, "c": 3.843}, "sites": [["V", "4c", 0, 0.0952, 0.25], ["Co", "4c", 0, 0.4252, 0.25], ["Ni", "4c", 0, 0.7551, 0.25]], "relaxed_in": "r²SCAN", "starting_structure": "a calculated one from the Alexandria database"}, "ground_state": {"method": "r²SCAN", "program": "our DFT code", "energy_above_hull_meV_per_atom": 42, "magnetic_order": "antiferromagnetic"}, "notes_on_the_results": {"notes": ["The remaining notes are on the crystal's structure and ground state.", "The crystal's relaxation moved far from the starting structure.", "Against the structure on which the magnetic orders were first compared, the lowest one's relaxation strains the crystal by up to 3.7% and shifts atoms by up to 0.12 Å."]}, "run_times": {"this_property": ["Our DFT code, r²SCAN single point with Bader charges (6 atoms, 1,536 k-points, spin-polarised): 97 s on 16 vCPUs (AMD EPYC)."]}}